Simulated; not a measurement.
{"formula": "Ba2Zn2P3", "space_group": "C2/m", "property": "lattice thermal conductivity", "of": {"temperature_K": 600}, "method": {"name": "the phonons' Boltzmann equation with three-phonon, four-phonon and isotope scattering, and wave-like tunnelling between branches, on forces from r²SCAN+rVV10", "program": "The DFT code, phono3py 4.13 and FourPhonon 1.3, with our own scripts for the force constants", "known_error": "In our tests near 300 K, some in PBEsol, crystals that were too anharmonic for this method or had imaginary modes came out at 0.3 to 4 times the measured value."}, "notes": ["The crystal is taken as perfectly ordered, and any mixing of its elements on one kind of site, as in a solid solution, would usually lower the conductivity, and greatly if their masses differ widely.", "An element's sites are numbered in the order in which the structure lists them.", "Wavevectors q are in the reciprocal axes of the conventional cell."], "caution": "Some of these results are doubtful; see the notes after them.", "structure": {"cell": {"a": 16.617, "b": 4.233, "c": 11.965, "beta": 126.43}, "sites": [["Ba", "4i", 0.1103, 0, 0.4504], ["Ba", "4i", 0.2297, 0, 0.8331], ["Zn", "4i", 0.0845, 0, 0.1393], ["Zn", "4i", 0.464, 0, 0.1814], ["P", "4i", 0.1006, 0, 0.949], ["P", "4i", 0.361, 0, 0.7257], ["P", "4i", 0.4372, 0, 0.3856]], "relaxed_in": "r²SCAN+rVV10", "starting_structure": "a calculated one, made by putting other elements into a structure from the Materials Project or the Crystallography Open Database and relaxing it with the learned potential PET-OMat"}, "values": {"conductivity_W_per_m_K": null}, "ground_state": {"method": "r²SCAN+rVV10", "program": "dft", "energy_above_hull_meV_per_atom": 29, "magnetic_order": "none"}, "notes_on_the_results": {"notes": ["The conductivity isn't settled, since in displacements as large as thermal motion's at 600 K the cubic forces are 30.1% of the harmonic ones, and we trust force constants of the lattice at rest only up to 30%. The fitted force constants give no imaginary phonon.", "Its phonons' widths are on average 10.0% of their frequencies, where we trust this perturbation theory only up to 8%. Without four-phonon scattering, whose calculated rates are unsure once they are so high, the mean width would be 6.0%. The solution itself came to 0.66 W/(m K), as a mean over directions. That and the figures below may be far off, and count as no values. In our tests, crystals that were too anharmonic mostly came out at 0.4 to 0.9 times their measured conductivities, but CuI at 4 times. The force constants were fitted to the forces in 100 randomly displaced supercells, without the long-range forces of Born charges, for which the crystal's gap in r²SCAN+rVV10 is too narrow.", "By direction, the solution came to 0.57 W/(m K) along a, 0.91 along b and 0.49 along c.", "The heat capacity is 1.68 MJ/(m³ K). In displacements as large as classical thermal motion's, the cubic forces are 30% of the harmonic ones. The strongest bonds set that figure, which says little of a loosely held atom. Over all the modes, most of which carry little heat, the phonons' widths are on average 10.0% of their frequencies, and would be 6.0% without four-phonon scattering. Four-phonon collisions make 28% of the scattering of those that carry the heat.", "Half of the heat is carried by phonons below 39 cm⁻¹, and nine tenths below 146, in a spectrum that reaches 406 and whose widest gap runs from 308 to 398. Half is carried by free paths of over 7.0 nm, in modes that hold 0.71% of the heat capacity. Half is carried by phonons that are faster than 2.3 km/s, and half by those that live longer than 2.8 ps. These medians follow whichever modes still carry the heat, so more scattering can raise them.", "By frequency, in steps of 20 cm⁻¹ from zero, the shares of the heat are 10, 42, 10, 10, 9, 5, 3, 3, 1 and 2%, with 5% above 200. By branch, counted from the lowest at each wavevector, the first 6 carry 20, 28, 13, 2, 1 and 3%, and the other 36 together 32%.", "These are the 8 modes with the largest shares of the heat on this mesh of 450 wavevectors, each with its number of equivalent wavevectors, its frequency, speed and lifetime, and their joint share: branch 3 at q = (1/3, 0, 0), ×2, 38 cm⁻¹, 4.3 km/s, 11 ps, 4.6%; branch 1 at q = (0, 1/15, 0), ×2, 13 cm⁻¹, 2.5 km/s, 29 ps, 3.0%; branch 2 at q = (0, 0, 1/5), ×2, 20 cm⁻¹, 2.8 km/s, 16 ps, 3.0%; branch 2 at q = (0, 1/15, 0), ×2, 16 cm⁻¹, 3.0 km/s, 20 ps, 2.9%; branch 2 at q = (0, 1/15, 1/5), ×4, 22 cm⁻¹, 2.4 km/s, 12 ps, 2.5%; branch 2 at q = (1/3, 0, 0), ×2, 23 cm⁻¹, 2.8 km/s, 13 ps, 2.3%; branch 2 at q = (1/3, 1/15, 0), ×4, 29 cm⁻¹, 2.8 km/s, 7.8 ps, 2.3%; branch 2 at q = (1/3, 0, −1/5), ×2, 18 cm⁻¹, 2.6 km/s, 13 ps, 2.1%. The modes nearest Γ also stand for the longer waves that the mesh misses, so their shares, and those of the lowest frequencies, depend on the mesh. The four-phonon rates are sampled at random, so the lifetime and share of a mode that is scattered mostly that way can be far off.", "It would be 50% higher without four-phonon scattering, the same with one isotope of each element, and 1% lower by relaxation times, which treat every collision as resisting the flow. Tunnelling between modes gives 29% of it, or 0.19 W/(m K), which is left out of the shares of the heat above. Our own correction for the longest sound waves, which phono3py's mesh samples poorly, gives 11% of the conductivity. In grains of 100 nm, whose walls scatter every phonon, it is 0.60 W/(m K), or 91% as much. That includes 0.19 W/(m K) of tunnelling, which was calculated again with the walls' scattering added to the modes' widths. Of the heat in those grains, tunnelling aside, half is carried below 45 cm⁻¹ and nine tenths below 151, and the lowest three branches carry 56%. With tunnelling, the conductivity within such a grain is 0.51 W/(m K) along a, 0.84 along b and 0.45 along c. Tunnelling isn't calculated again for the mean values without four-phonon scattering and with one isotope of each element, but is held at 0.19 W/(m K).", "By the fitted force constants, the lowest optical mode at Γ is 53 cm⁻¹, moving the atoms mostly along a, with 59% of its kinetic energy on Ba (53% on Ba1) and 34% on Zn (20% on Zn2 and 14% on Zn1); and the lowest mode of the waves that double the cell, at q = (0, 0, 1/2), is 35 cm⁻¹, moving the atoms mostly along a, with 48% of its kinetic energy on Zn (25% on Zn2 and 23% on Zn1), 39% on Ba (39% on Ba2) and 13% on P. Under 40 cm⁻¹ the fit can be off by tens of cm⁻¹, and can hide a weak instability. A mode can be low because its atoms are heavy, so these shares needn't show which atom is held most loosely.", "At 600 K its phonons are strongly damped. Heat then also shifts their frequencies, which is left out, and can change the value by a third or more.", "A separate calculation of its harmonic spectrum, by frozen waves, found no imaginary mode at its own wavevectors.", "The remaining notes are on the crystal's structure and ground state.", "In r²SCAN+rVV10, a gap as narrow as this crystal's is often half the real one, or less."]}, "run_times": {"this_property": ["Drawing of randomly displaced supercells: 2 s on 4 vCPUs (AMD EPYC).", "r²SCAN+rVV10 single point, 104 runs: from 10 s (56 atoms, 12 k-points) to 86 s (70 atoms, 18 k-points) on 16 vCPUs, summing to 55 min.", "phono3py and FourPhonon, phonon Boltzmann transport with three-phonon scattering and randomly sampled four-phonon processes, after a fit of force constants to given forces (14 atoms, 450 three-phonon q-points): 4.1 min on 16 vCPUs (AMD EPYC).", "Together these used 16 vCPU-hours."]}}